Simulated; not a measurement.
{"formula": "YMnGeO5", "space_group": "P-1", "property": "electric field gradients and quadrupole couplings", "method": {"name": "r²SCAN+U (U = 1.7 eV on Mn)", "program": "dft", "known_error": "In our tests on 74 crystals, none a known magnet or with a U, 83 quadrupole couplings lay typically 10% from the measured ones, but small ones can be far off, and in four salts with nearly degenerate d orbitals Fe's Mössbauer splittings were mostly 1.6 to 3 times too large."}, "notes": ["The gradients are for atoms at rest. Vzz is the tensor's principal value of largest size. A coupling is the size of eQVzz/h, for the isotope's tabulated quadrupole moment Q (Stone, IAEA, INDC(NDS)-0833, 2021). A site's number counts its element's sites in the structure's order.", "The gradients are those of the magnetic state, whose order, uneven filling of the orbitals or slight distortion can give a site a gradient or an asymmetry that the structure's symmetry forbids. Where it makes a site's atoms differ, the largest is given. An NQR line leaves out the hyperfine field of that order, which would split it.", "The remaining notes are on the crystal's structure and ground state.", "In our tests on oxides, the gap in r²SCAN with a U missed measured ones by 0.5 eV on average, and was about as often too wide as too narrow.", "r²SCAN+U can choose the wrong magnetic order, or give one to a crystal that really has none."], "caution": "Some of these results are doubtful; see the notes after them.", "structure": {"cell": {"a": 5.502, "b": 5.709, "c": 6.867, "alpha": 107.1, "beta": 98.29, "gamma": 108.1}, "sites": [["Y", "2i", 0.3531, 0.6999, 0.2247], ["Mn", "1a", 0, 0, 0], ["Mn", "1b", 0, 0, 0.5], ["Ge", "2i", 0.3068, 0.6609, 0.7383], ["O", "2i", 0.0368, 0.6534, 0.8512], ["O", "2i", 0.0867, 0.9225, 0.2401], ["O", "2i", 0.2892, 0.3457, 0.5925], ["O", "2i", 0.3269, 0.8603, 0.5877], ["O", "2i", 0.4271, 0.2507, 0.0419]], "relaxed_in": "r²SCAN+U (U = 1.7 eV on Mn)", "starting_structure": "a calculated one from the Open Quantum Materials Database"}, "values": {"sites": {"Y": {"Vzz_1e21_V_per_m2": -9.31, "asymmetry": 0.45}, "Mn1": {"Vzz_1e21_V_per_m2": 2.69, "asymmetry": 0.65, "Vzz_axis": "at 72° to its shortest bond (to O)", "isotope": "55Mn", "quadrupole_coupling_size_MHz": 21.5, "highest_NQR_line_MHz": 6.03}, "Mn2": {"Vzz_1e21_V_per_m2": -1.77, "asymmetry": 0.46, "Vzz_axis": "at 30° to its shortest bond (to O)", "isotope": "55Mn", "quadrupole_coupling_size_MHz": 14.1, "highest_NQR_line_MHz": 4.09}, "Ge": {"Vzz_1e21_V_per_m2": -5.21, "asymmetry": 0.65, "isotope": "73Ge", "quadrupole_coupling_size_MHz": 24.7, "highest_NQR_line_MHz": 3.97}, "O1": {"Vzz_1e21_V_per_m2": 7.34, "asymmetry": 0.62, "isotope": "17O", "quadrupole_coupling_size_MHz": 4.54, "highest_NQR_line_MHz": 1.28}, "O2": {"Vzz_1e21_V_per_m2": -7.02, "asymmetry": 0.98, "isotope": "17O", "quadrupole_coupling_size_MHz": 4.34, "highest_NQR_line_MHz": 1.15}, "O3": {"Vzz_1e21_V_per_m2": 8.82, "asymmetry": 0.63, "isotope": "17O", "quadrupole_coupling_size_MHz": 5.46, "highest_NQR_line_MHz": 1.54}, "O4": {"Vzz_1e21_V_per_m2": 8.86, "asymmetry": 0.25, "isotope": "17O", "quadrupole_coupling_size_MHz": 5.48, "highest_NQR_line_MHz": 1.63}, "O5": {"Vzz_1e21_V_per_m2": 7.57, "asymmetry": 0.22, "isotope": "17O", "quadrupole_coupling_size_MHz": 4.68, "highest_NQR_line_MHz": 1.39}}}, "ground_state": {"method": "r²SCAN+U", "program": "dft", "energy_above_hull_meV_per_atom": 18, "magnetic_order": "antiferromagnetic"}, "notes_on_the_results": {"notes": ["By Löwdin's projections, Mn1's d orbitals hold 5.00 electrons, and dxy + dx²−y² − (dxz + dyz)/2 − dz² is +0.05, with z along the axis of Vzz; Mn2's d orbitals hold 5.00 electrons, and dxy + dx²−y² − (dxz + dyz)/2 − dz² is +0.14, with z along the axis of Vzz. These counts move charge from anions to cations, so they compare only between sites with like neighbours, and to about 0.03 electron. A positive imbalance makes Vzz more positive, but uneven p orbitals, which aren't counted, often outweigh it.", "Where the asymmetry is near 1, Vzz's sign and axis say little.", "The remaining notes are on the crystal's structure and ground state.", "The electrons with a U may settle in several states, and this is the lowest that a search found in this cell."]}, "run_times": {"this_property": ["r²SCAN+U single point with electric field gradients (32 atoms, 120 k-points, spin-polarised): 82 s on 16 vCPUs (AMD EPYC).", "r²SCAN+U single point (32 atoms, 120 k-points, spin-polarised): 95 s on 16 vCPUs (AMD EPYC).", "Together these used 47 vCPU-minutes."]}}